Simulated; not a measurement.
{"material": "CuS on GaN(000-1)", "family": "contacts to nitride semiconductors", "design": {"semiconductor": "GaN", "face": "(000-1)", "contact": "CuS"}, "name": "CuS on GaN(000-1)", "semiconductor": "GaN", "semiconductor_face": "(000-1)", "contact": "CuS", "contact_structure": "relaxed from COD 9009723", "contact_space_group": "P6_3/mmc", "spin": "none, so any magnetic order is left out", "terminating_element": null, "segregated_element": null, "method": "Periodic cells of alternating semiconductor and contact, each with two interfaces and its own orientation of the contact, which takes the strain. The learned potential PET-MAD chose each cell's endings and arrangement. Our DFT code then relaxed all but the semiconductor's middle in r²SCAN (with that build's own PAW datasets, at 510 eV). That build's own runs of the bulk crystals set its energies and levels against tables of the crystals' lattices, energies of formation and HSE06 band edges. Those tables and the comparison with measurements were made beforehand, with older builds of our DFT code. The potential searched the cell twice, on slabs with 6 and with 12 Å of the contact, and the first structure was kept unless the second was over 0.02 J/m² lower by that potential. A barrier joins r²SCAN's Fermi level to the bulk's HSE06 band edges through the electrostatic potential in that middle, with spin–orbit coupling in the valence edge. It is the named face's, and the interface energy is the mean of that face's and the opposite one's. The interface energy is against the bulk semiconductor and the strained contact, whose strain energy is the learned potential's, at the chemical potentials given, which are in the middle of any range that is left free, and against the pure element for any added atoms. That with no reservoir has each cell at the potentials that favour it least, of those that the two crystals allow. A relaxation has settled once its forces are under 0.12 eV/Å and the next step promises under 0.03 eV, or once they are under 0.35 eV/Å and two steps have gained under 0.03 eV.", "check_against_measurements": {"summary": "This method failed its comparison with measurements on such contacts. Against published electron barriers of 13 contacts on GaN and AlN, it was 1.16 eV off (root mean square), though studies of n-type and p-type layers differ by more than that among themselves. Within one study, the difference between two contacts was 1.00 eV off, which is worse than the 0.42 eV of predicting none. AlGaN₂, BN, most compounds and interface energies are unchecked. That comparison came before the search was made to favour stoichiometric faces, and a rerun of most of its cases was still worse than predicting none. The calculated gaps of GaN and AlN are 3.15 and 5.61 eV, against a measured 3.43 (Liu et al., MRS Proceedings) and 6.02 (Physical Review B 82, 075208, 2010). So these values are this method's, and aren't known to be a real contact's.", "properties": {}}, "notes": ["with one cell, the barrier is that of the arrangement found, and another search could give a different one", "on this polar face the barrier is rough, as the potential's slope in the semiconductor's middle is followed in a straight line to the face", "every interface is clean and at 0 K; the search lets the outer 3 to 4 Å of each crystal mix, which for a reactive metal can take up most or all of the contact, as that may be only 11 Å thick", "the search is short and can miss the lowest arrangement, and the barriers have no image lowering or band bending", "the k-mesh is shifted to leave out the zone's centre, so states at a band's very edge aren't sampled; a negative barrier means that the Fermi level lies in the band, and its size is rough", "VASP supplied the band edges' small steps from the k-mesh to the true extrema, and the spin–orbit shift", "in choosing the cells, any more or less N than a stoichiometric face has was priced at whichever end of the semiconductor's range of chemical potentials favours it least", "the search could add or remove outer atoms, so the element that meets the contact needn't be the one that usually ends this face"], "electron_barrier_eV": null, "hole_barrier_eV": null, "hse06_band_gap_eV": 3.15, "interface_energy_J_per_m2": 0.64, "interface_energy_with_no_reservoir_J_per_m2": 1.13, "values_are": "means over the cells", "cells_without_a_result": 0, "barrier_standard_error_eV": null, "barrier_standard_error_is": null, "chemical_potentials_against_the_elements_eV": {"Ga": -0.65, "N": -0.65, "Cu": -0.28, "S": -0.28}, "cells": [{"contact_face": "(0001)", "contact_strains_percent": [-2.3, -2.3], "area_angstrom2": 35.2, "formula": "Cu21Ga34N32S24", "electron_barrier_eV": null, "hole_barrier_eV": null, "interface_energy_J_per_m2": 0.64, "rough_electron_barrier_at_the_opposite_face_eV": null, "k_mesh": [6, 6, 1], "largest_force_eV_per_angstrom": 0.04, "relaxation_settled": true, "thickest_mixed_layer_angstrom": 0.0, "contact_atoms": 45, "contact_atoms_over_3.6_angstrom_from_the_semiconductors": 38, "structure_from_the_learned_potential": {"lattice_angstrom": [[6.377, -0.0, 0.0], [3.188, 5.523, 0.0], [1.623, 0.062, 43.372]], "species": ["S", "S", "S", "Cu", "Cu", "Cu", "Cu", "Cu", "Cu", "S", "S", "S", "Ga", "Ga", "Ga", "Ga", "N", "N", "N", "N", "Ga", "Ga", "Ga", "Ga", "N", "N", "N", "N", "Ga", "Ga", "Ga", "Ga", "N", "N", "N", "N", "Ga", "Ga", "Ga", "Ga", "N", "N", "N", "N", "Ga", "Ga", "Ga", "Ga", "N", "N", "N", "N", "Ga", "Ga", "Ga", "Ga", "N", "N", "N", "N", "Ga", "Ga", "Ga", "Ga", "N", "N", "N", "N", "Ga", "Ga", "Ga", "Ga", "N", "N", "N", "N", "Ga", "Ga", "S", "S", "S", "Cu", "Cu", "Cu", "S", "S", "S", "S", "S", "S", "Cu", "Cu", "Cu", "Cu", "Cu", "Cu", "S", "S", "S", "Cu", "Cu", "Cu", "S", "S", "S", "S", "S", "S", "Cu", "Cu", "Cu"], "cartesian_positions_angstrom": [[1.568, 0.941, -16.177], [7.959, 4.626, -16.124], [4.77, 2.795, -15.942], [6.917, 2.782, -15.656], [3.688, 0.937, -15.736], [3.694, 4.65, -15.614], [1.593, 0.919, -13.88], [7.971, 4.596, -13.785], [4.784, 2.763, -13.119], [5.942, 0.82, -12.894], [2.525, 2.719, -12.893], [5.882, 4.737, -12.894], [6.336, 0.085, -10.708], [1.693, 2.749, -10.706], [6.322, 5.439, -10.708], [4.783, 2.757, -10.624], [1.595, 0.916, -10.068], [3.228, 3.763, -10.049], [6.431, 3.601, -10.05], [4.69, 0.907, -10.049], [1.595, 0.917, -8.099], [6.398, 3.653, -8.082], [3.201, 3.709, -8.081], [4.75, 0.912, -8.082], [4.783, 2.758, -7.472], [1.621, 2.755, -7.466], [6.366, 0.021, -7.466], [6.361, 5.497, -7.466], [-0.002, 0.007, -5.503], [1.603, 2.759, -5.503], [3.184, -0.007, -5.503], [4.784, 2.76, -5.505], [4.776, 0.919, -4.878], [6.38, 3.675, -4.878], [1.594, 0.919, -4.876], [3.192, 3.686, -4.878], [4.783, 0.92, -2.917], [6.377, 3.682, -2.917], [1.594, 0.92, -2.917], [3.188, 3.682, -2.917], [0.0, 0.0, -2.277], [1.594, 2.761, -2.277], [3.188, -0.0, -2.277], [4.783, 2.761, -2.277], [0.0, 0.0, -0.32], [1.594, 2.761, -0.32], [3.188, -0.0, -0.32], [4.783, 2.761, -0.32], [4.783, 0.92, 0.32], [6.377, 3.682, 0.32], [1.594, 0.92, 0.32], [3.188, 3.682, 0.32], [4.783, 0.92, 2.277], [6.377, 3.682, 2.277], [1.594, 0.92, 2.277], [3.188, 3.682, 2.277], [0.0, 0.0, 2.917], [1.594, 2.761, 2.917], [3.188, -0.0, 2.917], [4.783, 2.761, 2.917], [0.001, 0.011, 4.891], [1.59, 2.759, 4.874], [3.188, 0.003, 4.903], [4.788, 2.76, 4.874], [4.784, 0.933, 5.489], [6.377, 3.672, 5.519], [1.592, 0.933, 5.492], [3.188, 3.674, 5.479], [3.188, 3.713, 7.431], [4.777, 0.904, 7.49], [1.599, 0.905, 7.493], [6.378, 3.703, 7.509], [6.375, 0.009, 7.939], [3.187, 0.009, 7.954], [4.766, 2.766, 8.108], [1.61, 2.766, 8.113], [4.588, 2.802, 10.009], [1.789, 2.805, 10.016], [3.188, 4.554, 10.704], [3.192, 1.109, 10.752], [6.373, 3.231, 11.187], [3.179, 4.605, 12.986], [3.205, 1.02, 13.026], [6.396, 2.762, 13.342], [1.088, 0.908, 13.85], [7.458, 4.687, 13.891], [4.246, 2.814, 13.91], [1.104, 0.93, 15.966], [4.232, 2.818, 16.013], [7.486, 4.696, 15.993], [5.367, 1.008, 16.771], [2.095, 2.805, 16.761], [5.36, 4.634, 16.774], [3.2, 4.672, 18.805], [3.197, 0.988, 18.806], [6.386, 2.827, 18.599], [5.331, 1.001, 19.124], [2.12, 2.83, 19.118], [5.333, 4.655, 19.125], [5.323, 0.977, 21.436], [2.154, 2.823, 21.432], [5.329, 4.68, 21.437], [1.07, 0.996, 22.155], [4.281, 2.83, 22.155], [7.453, 4.653, 22.156], [1.067, 1.008, 24.258], [4.285, 2.838, 24.258], [7.451, 4.657, 24.258], [3.206, 4.676, 24.966], [3.205, 0.994, 24.927], [6.393, 2.836, 25.102]]}, "structure_relaxed_in_r2scan": {"lattice_angstrom": [[6.377, 0.0, 0.0], [3.188, 5.523, 0.0], [1.619, 0.062, 43.352]], "species": ["S", "S", "S", "Cu", "Cu", "Cu", "Cu", "Cu", "Cu", "S", "S", "S", "Ga", "Ga", "Ga", "Ga", "N", "N", "N", "N", "Ga", "Ga", "Ga", "Ga", "N", "N", "N", "N", "Ga", "Ga", "Ga", "Ga", "N", "N", "N", "N", "Ga", "Ga", "Ga", "Ga", "N", "N", "N", "N", "Ga", "Ga", "Ga", "Ga", "N", "N", "N", "N", "Ga", "Ga", "Ga", "Ga", "N", "N", "N", "N", "Ga", "Ga", "Ga", "Ga", "N", "N", "N", "N", "Ga", "Ga", "Ga", "Ga", "N", "N", "N", "N", "Ga", "Ga", "S", "S", "S", "Cu", "Cu", "Cu", "S", "S", "S", "S", "S", "S", "Cu", "Cu", "Cu", "Cu", "Cu", "Cu", "S", "S", "S", "Cu", "Cu", "Cu", "S", "S", "S", "S", "S", "S", "Cu", "Cu", "Cu"], "cartesian_positions_angstrom": [[1.566, 0.926, -16.18], [7.969, 4.623, -16.137], [4.758, 2.799, -15.93], [6.904, 2.788, -15.751], [3.684, 0.94, -15.772], [3.683, 4.662, -15.562], [1.599, 0.913, -13.891], [7.978, 4.594, -13.802], [4.778, 2.766, -13.135], [5.956, 0.799, -12.9], [2.505, 2.713, -12.9], [5.904, 4.742, -12.9], [6.337, 0.085, -10.71], [1.691, 2.749, -10.708], [6.326, 5.44, -10.71], [4.782, 2.762, -10.656], [1.596, 0.916, -10.066], [3.227, 3.763, -10.053], [6.431, 3.604, -10.052], [4.693, 0.912, -10.054], [1.594, 0.917, -8.1], [6.396, 3.652, -8.087], [3.2, 3.71, -8.087], [4.749, 0.914, -8.088], [4.782, 2.759, -7.471], [1.621, 2.756, -7.465], [6.364, 0.022, -7.466], [6.361, 5.498, -7.466], [-0.002, 0.008, -5.502], [1.605, 2.76, -5.502], [3.185, -0.007, -5.502], [4.784, 2.761, -5.504], [4.778, 0.921, -4.881], [6.382, 3.676, -4.881], [1.596, 0.92, -4.88], [3.194, 3.687, -4.881], [4.783, 0.92, -2.917], [6.377, 3.682, -2.917], [1.594, 0.92, -2.917], [3.188, 3.682, -2.917], [0.0, 0.0, -2.277], [1.594, 2.761, -2.277], [3.188, 0.0, -2.277], [4.783, 2.761, -2.277], [0.0, 0.0, -0.32], [1.594, 2.761, -0.32], [3.188, 0.0, -0.32], [4.783, 2.761, -0.32], [4.783, 0.92, 0.32], [6.377, 3.682, 0.32], [1.594, 0.92, 0.32], [3.188, 3.682, 0.32], [4.783, 0.92, 2.277], [6.377, 3.682, 2.277], [1.594, 0.92, 2.277], [3.188, 3.682, 2.277], [0.0, 0.0, 2.917], [1.594, 2.761, 2.917], [3.188, 0.0, 2.917], [4.783, 2.761, 2.917], [0.002, 0.008, 4.888], [1.59, 2.759, 4.873], [3.19, -0.001, 4.898], [4.788, 2.758, 4.874], [4.783, 0.928, 5.494], [6.378, 3.669, 5.516], [1.596, 0.93, 5.491], [3.19, 3.672, 5.478], [3.186, 3.715, 7.424], [4.772, 0.903, 7.496], [1.602, 0.904, 7.493], [6.375, 3.701, 7.5], [6.376, 0.012, 7.934], [3.186, 0.003, 7.959], [4.764, 2.769, 8.106], [1.61, 2.768, 8.108], [4.591, 2.817, 9.996], [1.785, 2.808, 10.0], [3.183, 4.549, 10.708], [3.195, 1.139, 10.767], [6.376, 3.178, 11.191], [3.208, 4.642, 12.977], [3.204, 0.985, 13.02], [6.369, 2.773, 13.345], [1.082, 0.922, 13.885], [7.465, 4.669, 13.91], [4.221, 2.802, 13.906], [1.088, 0.97, 15.983], [4.238, 2.84, 16.003], [7.475, 4.712, 15.996], [5.353, 1.009, 16.784], [2.116, 2.823, 16.774], [5.348, 4.654, 16.778], [3.202, 4.647, 18.805], [3.218, 0.974, 18.818], [6.392, 2.82, 18.672], [5.34, 0.996, 19.135], [2.12, 2.82, 19.128], [5.328, 4.662, 19.127], [5.324, 0.982, 21.432], [2.148, 2.826, 21.429], [5.327, 4.677, 21.428], [1.067, 1.003, 22.154], [4.272, 2.839, 22.152], [7.447, 4.667, 22.151], [1.08, 0.978, 24.249], [4.295, 2.815, 24.248], [7.458, 4.637, 24.248], [3.2, 4.666, 24.954], [3.207, 0.991, 24.924], [6.395, 2.827, 25.101]]}}], "notes_on_the_results": {"why_null": "Values of electron_barrier_eV, hole_barrier_eV, barrier_standard_error_eV, barrier_standard_error_is and rough_electron_barrier_at_the_opposite_face_eV that aren't known to be sound are left out.", "notes": ["the search could add or remove atoms at the chemical potentials given, as if from a reservoir, and the interface energy includes what that gained; had the two crystals been their only source, with pure elements left over, the same cells would give 1.13 J/m², or less if those elements reacted in turn"]}, "run_times": ["structure search with the learned potential PET-MAD (107 atoms): 663 s on 16 vCPUs (AMD EPYC).", "structure search with the learned potential PET-MAD (111 atoms): 604 s on 16 vCPUs (Intel Xeon).", "r²SCAN relaxation of a contact's cell in our DFT code (111 atoms): 98 s on 16 vCPUs (Intel Xeon).", "r²SCAN single point of a contact's cell in our DFT code (111 atoms): 713 s on 16 vCPUs (Intel Xeon).", "r²SCAN single point of the bulk semiconductor in our DFT code (4 atoms): 3 s on 16 vCPUs (AMD EPYC).", "r²SCAN single points of the bulk references in our DFT code, 4 runs (1 to 32 atoms): 4 to 37 s each on 8 vCPUs (AMD EPYC, Intel Xeon).", "r²SCAN single points of the bulk references in our DFT code, 2 runs (2 to 4 atoms): 5 to 7 s each on 16 vCPUs (AMD EPYC)."]}